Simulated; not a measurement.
{"formula": "Y2Rh3Ir2B4", "space_group": "Fmmm", "property": "Mössbauer parameters", "of": {"nucleus": "193Ir"}, "method": {"name": "r²SCAN", "program": "dft", "known_error": "These runs use's own PAW data, which differ from the ground state's."}, "notes": ["Spin–orbit coupling is left out, which can move the gradients at and beside Ir. In our tests it moved some heavy elements' by next to nothing, and Bi's in Bi₂Se₃ by over half.", "Where the asymmetry is near 1, the signs and Vzz's axis say little."], "values": {"sites": {"Ir": {"isomer_shift_mm_per_s": 0.94, "quadrupole_splitting_mm_per_s": -2.23, "Vzz_1e21_V_per_m2": -12.7, "asymmetry": 0.95, "Vzz_axis": "along a"}}}, "structure": {"cell": {"a": 5.444, "b": 9.714, "c": 11.333}, "sites": [["Y", "8i", 0, 0, 0.3585], ["Rh", "4a", 0, 0, 0], ["Rh", "8e", 0.25, 0.25, 0], ["Ir", "8f", 0.25, 0.25, 0.25], ["B", "16m", 0, 0.1548, 0.1336]], "relaxed_in": "r²SCAN", "starting_structure": "a calculated one from the Open Quantum Materials Database"}, "ground_state": {"method": "r²SCAN", "program": "dft", "energy_above_hull_meV_per_atom": 2, "magnetic_order": "none"}, "notes_on_the_results": {"notes": ["The parameters are for atoms at rest. Velocities are for the γ ray of 73 keV. The splitting has the sign of eQVzz, for the ground level's tabulated quadrupole moment Q of +751 mb (Stone, IAEA, INDC(NDS)-0833, 2021).", "By Löwdin's projections in the DFT code, Ir's d orbitals hold 7.82 electrons, and dxy + dx²−y² − (dxz + dyz)/2 − dz² is +0.17, with z along the axis of Vzz. These counts move charge from anions to cations, so they compare only between sites with like neighbours, and to about 0.03 electron. A positive imbalance makes Vzz more positive, but uneven p orbitals, which aren't counted, often outweigh it.", "The isomer shift is against Ir metal, from the density at the nucleus by a straight line that is fitted to the measured shifts of 7 sites. So few sites make the known error itself unsure, and five of them are complex ions, which we calculated in salts of our own choice."]}, "run_times": {"this_property": ["r²SCAN single point with electric field gradients (11 atoms, 1,372 k-points): 35 s on 4 vCPUs (Intel Xeon).", "r²SCAN single point with electric field gradients on a coarser k-mesh as a check (11 atoms, 9×9×9 k-mesh): 30 s on 4 vCPUs (Intel Xeon).", "r²SCAN single point (11 atoms, 9×9×9 k-mesh): 9 s on 16 vCPUs (AMD EPYC).", "Together these used 6.7 vCPU-minutes."]}}